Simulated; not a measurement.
{"series": "Capture at the (+1/0) level of Sc_Si in 4H-SiC, alone and with a neighbouring defect", "what_changes": "the neighbour", "about": "These values are gathered from the members' own records, and the series may have further members that aren't given here. A pair of members is compared in the methods that have both. The methods disagree on it if two put it in opposite orders, each by more than any stated margin, and it's otherwise too close to tell if one is within that margin. Signs are counted likewise. A percentage is null where the mean size is within the margin. Agreement between methods doesn't show that they're right.", "quantities": [{"quantity": "the level above the valence band, in eV", "methods_and_checks": ["DFT, in supercells of 120 to 224 sites, with the screened hybrid HSE06, r²SCAN with 1/ε∞ of exact exchange (DD-r²SCAN), the middle-range hybrid HISS and plain r²SCAN. Each has its own band edges and its own curves, along the line between the two charges' minima. A small v is a vacancy. HSE06's levels passed their lab check, missing 55 measured ones, mostly in Si, Ge and GaN, by 0.13 eV on average (10% of the gap), while HISS's and r²SCAN's failed it. HSE06's differences within a host missed by 0.14 eV, nearly their own mean size, its only three in oxides were about 0.4 eV too shallow, and no gate oxide or silicon nitride was checked."], "members": [{"member": "Sc_Si–v_C", "note": "It lies on the hexagonal site of C and the quasi-cubic site of Si.", "HSE06": 1.54, "HISS": 1.84, "r²SCAN": 1.14}, {"member": "Be_Si–Sc_Si", "note": "It lies on the quasi-cubic site of Si and the quasi-cubic site of Si. Its own record has further notes. The search for starts, in HSE06 or r²SCAN, met a state well under its own lowest Be_Si–Sc_Si(+1), at this charge or another, in which the host had rearranged further or another defect had formed. That state wasn't taken as a start.", "HSE06": 0.4, "DD-r²SCAN": 0.48, "HISS": 0.64, "r²SCAN": 0.02}, {"member": "Sc_Si–C_i", "note": "It lies on the quasi-cubic site of Si. Its own record has further notes.", "HSE06": 1.59, "DD-r²SCAN": 1.67, "HISS": 1.81}, {"member": "O_C–Sc_Si", "note": "It lies on the hexagonal site of C and the quasi-cubic site of Si. Its own record has further notes.", "HSE06": 2.5, "DD-r²SCAN": 2.57, "HISS": 2.78, "r²SCAN": 2.07}, {"member": "Sc_Si–O_i", "note": "It lies on the quasi-cubic site of Si. Its own record has further notes.", "HSE06": 0.26, "DD-r²SCAN": 0.42, "r²SCAN": 0.04}, {"member": "Sc_Si–F_i", "note": "It lies on the quasi-cubic site of Si. Its own record has further notes.", "HSE06": 0.43, "DD-r²SCAN": 0.61, "r²SCAN": 0.18}, {"member": "Mg_Si–Sc_Si", "note": "It lies on the hexagonal site of Si and the quasi-cubic site of Si. Its own record has further notes. It's outside the gap in r²SCAN.", "HSE06": 0.16, "r²SCAN": -0.09}, {"member": "P_C–Sc_Si", "note": "It lies on the quasi-cubic site of C and the quasi-cubic site of Si.", "DD-r²SCAN": 0.47, "HISS": 0.53, "r²SCAN": 0.06}, {"member": "P_Si–Sc_Si", "note": "It lies on the quasi-cubic site of Si and the quasi-cubic site of Si. It's outside the gap in r²SCAN.", "HSE06": 0.18, "HISS": 0.41, "r²SCAN": -0.07}, {"member": "Cl_C–Sc_Si", "note": "It lies on the quasi-cubic site of C and the quasi-cubic site of Si. Its own record has further notes.", "HSE06": 2.66, "DD-r²SCAN": 2.86, "HISS": 3.09, "r²SCAN": 2.25}, {"member": "Sc_Si–V_Si", "note": "It lies on the quasi-cubic site of Si and the quasi-cubic site of Si. Its own record has further notes. It's outside the gap in r²SCAN.", "HSE06": 0.09, "DD-r²SCAN": 0.26}, {"member": "As_Si–Sc_Si", "note": "It lies on the hexagonal site of Si and the quasi-cubic site of Si. It's outside the gap in r²SCAN.", "HSE06": 0.21, "HISS": 0.43, "r²SCAN": -0.04}]}, {"quantity": "the mean of the two charges' relaxation energies, in eV", "methods_and_checks": ["DFT, in supercells of 120 to 224 sites, with the screened hybrid HSE06, r²SCAN with 1/ε∞ of exact exchange (DD-r²SCAN), the middle-range hybrid HISS and plain r²SCAN. Each has its own band edges and its own curves, along the line between the two charges' minima. A small v is a vacancy. These missed their lab check: 20 in HSE06, mostly in GaN, were too large by 0.17 eV on average (53% of their mean), as an offset and not a factor, though changes within a host were good to 28%."], "members": [{"member": "Sc_Si–v_C", "note": "It lies on the hexagonal site of C and the quasi-cubic site of Si.", "HSE06": 0.48, "DD-r²SCAN": 0.49, "HISS": 0.54, "r²SCAN": 0.44}, {"member": "Be_Si–Sc_Si", "note": "It lies on the quasi-cubic site of Si and the quasi-cubic site of Si. Its own record has further notes.", "HSE06": 0.55, "DD-r²SCAN": 0.56, "HISS": 0.66, "r²SCAN": 0.42}, {"member": "Sc_Si–C_i", "note": "It lies on the quasi-cubic site of Si. Its own record has further notes.", "HSE06": 0.72, "DD-r²SCAN": 0.73, "HISS": 0.81, "r²SCAN": 0.64}, {"member": "O_C–Sc_Si", "note": "It lies on the hexagonal site of C and the quasi-cubic site of Si. Its own record has further notes. HSE06's, DD-r²SCAN's, HISS's and r²SCAN's rest on an extended curve."}, {"member": "Sc_Si–O_i", "note": "It lies on the quasi-cubic site of Si. Its own record has further notes.", "HSE06": 0.4, "DD-r²SCAN": 0.42, "HISS": 0.51, "r²SCAN": 0.26}, {"member": "Sc_Si–F_i", "note": "It lies on the quasi-cubic site of Si. Its own record has further notes.", "HSE06": 0.44, "DD-r²SCAN": 0.47, "HISS": 0.58, "r²SCAN": 0.35}, {"member": "Mg_Si–Sc_Si", "note": "It lies on the hexagonal site of Si and the quasi-cubic site of Si. Its own record has further notes.", "HSE06": 0.39, "DD-r²SCAN": 0.43, "HISS": 0.52, "r²SCAN": 0.21}, {"member": "P_C–Sc_Si", "note": "It lies on the quasi-cubic site of C and the quasi-cubic site of Si.", "DD-r²SCAN": 0.4, "HISS": 0.48, "r²SCAN": 0.23}, {"member": "P_Si–Sc_Si", "note": "It lies on the quasi-cubic site of Si and the quasi-cubic site of Si.", "HSE06": 0.41, "DD-r²SCAN": 0.43, "HISS": 0.51, "r²SCAN": 0.28}, {"member": "Cl_C–Sc_Si", "note": "It lies on the quasi-cubic site of C and the quasi-cubic site of Si. Its own record has further notes.", "DD-r²SCAN": 0.43, "HISS": 0.48}, {"member": "Sc_Si–V_Si", "note": "It lies on the quasi-cubic site of Si and the quasi-cubic site of Si. Its own record has further notes. r²SCAN's rests on an extended curve.", "HSE06": 0.4, "DD-r²SCAN": 0.42, "HISS": 0.51, "r²SCAN": 0.25}, {"member": "As_Si–Sc_Si", "note": "It lies on the hexagonal site of Si and the quasi-cubic site of Si.", "HSE06": 0.39, "DD-r²SCAN": 0.42, "HISS": 0.5, "r²SCAN": 0.26}]}, {"quantity": "the classical barrier to capturing an electron, in eV, where the level is in the gap and the curves give one under 2.5", "methods_and_checks": ["DFT, in supercells of 120 to 224 sites, with the screened hybrid HSE06, r²SCAN with 1/ε∞ of exact exchange (DD-r²SCAN), the middle-range hybrid HISS and plain r²SCAN. Each has its own band edges and its own curves, along the line between the two charges' minima. A small v is a vacancy. These missed their lab check: half of 16 in HSE06 were 0.12 to 2.3 eV where the measured activation energy is under 0.09, so a high one doesn't show that the real capture is slow."], "members": [{"member": "Sc_Si–v_C", "note": "It lies on the hexagonal site of C and the quasi-cubic site of Si. HSE06's, DD-r²SCAN's, HISS's and r²SCAN's rest on an extended curve."}, {"member": "Be_Si–Sc_Si", "note": "It lies on the quasi-cubic site of Si and the quasi-cubic site of Si. Its own record has further notes. HSE06's is over 2.5."}, {"member": "Sc_Si–C_i", "note": "It lies on the quasi-cubic site of Si. Its own record has further notes. HSE06's, DD-r²SCAN's, HISS's and r²SCAN's rest on an extended curve."}, {"member": "O_C–Sc_Si", "note": "It lies on the hexagonal site of C and the quasi-cubic site of Si. Its own record has further notes. HSE06's, DD-r²SCAN's, HISS's and r²SCAN's rest on an extended curve.", "HSE06": 0.03, "DD-r²SCAN": 0.01, "HISS": 0.03, "r²SCAN": 0.04}, {"member": "Sc_Si–O_i", "note": "It lies on the quasi-cubic site of Si. Its own record has further notes. HSE06's is over 2.5."}, {"member": "Sc_Si–F_i", "note": "It lies on the quasi-cubic site of Si. Its own record has further notes. HSE06's is over 2.5."}, {"member": "Mg_Si–Sc_Si", "note": "It lies on the hexagonal site of Si and the quasi-cubic site of Si. Its own record has further notes. HSE06's is over 2.5."}, {"member": "P_C–Sc_Si", "note": "It lies on the quasi-cubic site of C and the quasi-cubic site of Si. HSE06's is over 2.5."}, {"member": "P_Si–Sc_Si", "note": "It lies on the quasi-cubic site of Si and the quasi-cubic site of Si. HSE06's is over 2.5."}, {"member": "Cl_C–Sc_Si", "note": "It lies on the quasi-cubic site of C and the quasi-cubic site of Si. Its own record has further notes.", "HSE06": 0.07, "HISS": 0.07, "r²SCAN": 0.02}, {"member": "Sc_Si–V_Si", "note": "It lies on the quasi-cubic site of Si and the quasi-cubic site of Si. Its own record has further notes. HSE06's is over 2.5."}, {"member": "As_Si–Sc_Si", "note": "It lies on the hexagonal site of Si and the quasi-cubic site of Si. HSE06's is over 2.5."}]}, {"quantity": "the classical barrier to capturing a hole, in eV, where the level is in the gap and the curves give one under 2.5", "methods_and_checks": ["DFT, in supercells of 120 to 224 sites, with the screened hybrid HSE06, r²SCAN with 1/ε∞ of exact exchange (DD-r²SCAN), the middle-range hybrid HISS and plain r²SCAN. Each has its own band edges and its own curves, along the line between the two charges' minima. A small v is a vacancy. These missed their lab check: half of 16 in HSE06 were 0.12 to 2.3 eV where the measured activation energy is under 0.09, so a high one doesn't show that the real capture is slow."], "members": [{"member": "Sc_Si–v_C", "note": "It lies on the hexagonal site of C and the quasi-cubic site of Si."}, {"member": "Be_Si–Sc_Si", "note": "It lies on the quasi-cubic site of Si and the quasi-cubic site of Si. Its own record has further notes.", "HSE06": 0.01, "DD-r²SCAN": 0.0, "HISS": 0.0}, {"member": "Sc_Si–C_i", "note": "It lies on the quasi-cubic site of Si. Its own record has further notes. HSE06's and DD-r²SCAN's rest on an extended curve."}, {"member": "O_C–Sc_Si", "note": "It lies on the hexagonal site of C and the quasi-cubic site of Si. Its own record has further notes."}, {"member": "Sc_Si–O_i", "note": "It lies on the quasi-cubic site of Si. Its own record has further notes. HSE06's and DD-r²SCAN's rest on an extended curve.", "HSE06": 0.01, "DD-r²SCAN": 0.0, "HISS": 0.0, "r²SCAN": 0.04}, {"member": "Sc_Si–F_i", "note": "It lies on the quasi-cubic site of Si. Its own record has further notes. HSE06's, DD-r²SCAN's and HISS's rest on an extended curve.", "HSE06": 0.0, "DD-r²SCAN": 0.0, "HISS": 0.0, "r²SCAN": 0.03}, {"member": "Mg_Si–Sc_Si", "note": "It lies on the hexagonal site of Si and the quasi-cubic site of Si. Its own record has further notes.", "HSE06": 0.04, "DD-r²SCAN": 0.01, "HISS": 0.01}, {"member": "P_C–Sc_Si", "note": "It lies on the quasi-cubic site of C and the quasi-cubic site of Si. DD-r²SCAN's and HISS's rest on an extended curve.", "HSE06": 0.0, "DD-r²SCAN": 0.01, "HISS": 0.0, "r²SCAN": 0.02}, {"member": "P_Si–Sc_Si", "note": "It lies on the quasi-cubic site of Si and the quasi-cubic site of Si.", "HSE06": 0.03, "DD-r²SCAN": 0.0, "HISS": 0.0}, {"member": "Cl_C–Sc_Si", "note": "It lies on the quasi-cubic site of C and the quasi-cubic site of Si. Its own record has further notes. HSE06's, DD-r²SCAN's and r²SCAN's rest on an extended curve."}, {"member": "Sc_Si–V_Si", "note": "It lies on the quasi-cubic site of Si and the quasi-cubic site of Si. Its own record has further notes. DD-r²SCAN's rests on an extended curve.", "HSE06": 0.06, "DD-r²SCAN": 0.01, "HISS": 0.02}, {"member": "As_Si–Sc_Si", "note": "It lies on the hexagonal site of Si and the quasi-cubic site of Si.", "HSE06": 0.02, "DD-r²SCAN": 0.0, "HISS": 0.0}]}]}